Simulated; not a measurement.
{"formula": "Au4Sn2Sb", "space_group": "P2_1/m", "property": "electric field gradients and quadrupole couplings", "method": {"name": "r²SCAN", "program": "dft", "known_error": "These runs use's own PAW data, which differ from the ground state's."}, "notes": ["The gradients are for atoms at rest. Vzz is the tensor's principal value of largest size. A coupling is the size of eQVzz/h, for the isotope's tabulated quadrupole moment Q (Stone, IAEA, INDC(NDS)-0833, 2021). A site's number counts its element's sites in the structure's order.", "Spin–orbit coupling is left out, which can move the gradients at and beside Au, Sn and Sb. In our tests it moved some heavy elements' by next to nothing, and Bi's in Bi₂Se₃ by over half."], "caution": "Some of these results are doubtful; see the notes after them.", "values": {"sites": {"Au1": {"Vzz_1e21_V_per_m2": 16.1, "asymmetry": 0.99, "isotope": "197Au", "quadrupole_coupling_size_MHz": 213, "highest_NQR_line_MHz": 123}, "Au2": {"Vzz_1e21_V_per_m2": 8.41, "asymmetry": 0.67, "Vzz_axis": "at 47° to its shortest bond (to Sn)", "isotope": "197Au", "quadrupole_coupling_size_MHz": 111, "highest_NQR_line_MHz": 59.6}, "Au3": {"Vzz_1e21_V_per_m2": -15.6, "asymmetry": 0.38, "Vzz_axis": "at 21° to its shortest bond (to Au)", "isotope": "197Au", "quadrupole_coupling_size_MHz": 207, "highest_NQR_line_MHz": 106}, "Sn1": {"Vzz_1e21_V_per_m2": 12.7, "asymmetry": 0.28}, "Sn2": {"Vzz_1e21_V_per_m2": 6.19, "asymmetry": 0.85}, "Sb": {"Vzz_1e21_V_per_m2": 9.43, "asymmetry": 0.8, "isotope": "121Sb", "quadrupole_coupling_size_MHz": 124, "highest_NQR_line_MHz": 33.9}}}, "structure": {"cell": {"a": 6.459, "b": 5.681, "c": 8.69, "beta": 105.89}, "sites": [["Au", "2e", 0.0249, 0.25, 0.3488], ["Au", "2e", 0.7693, 0.25, 0.9378], ["Au", "4f", 0.3612, 0.5032, 0.808], ["Sn", "2e", 0.218, 0.25, 0.0818], ["Sn", "2e", 0.9487, 0.25, 0.6738], ["Sb", "2e", 0.4349, 0.25, 0.5464]], "relaxed_in": "r²SCAN", "starting_structure": "a calculated one from the Alexandria database"}, "ground_state": {"method": "r²SCAN", "program": "dft", "energy_above_hull_meV_per_atom": 68, "magnetic_order": "none"}, "notes_on_the_results": {"notes": ["By Löwdin's projections in the DFT code, Au1's d orbitals hold 9.64 electrons, and dxy + dx²−y² − (dxz + dyz)/2 − dz² is −0.02, with z along the axis of Vzz; Au2's d orbitals hold 9.66 electrons, and dxy + dx²−y² − (dxz + dyz)/2 − dz² is −0.03, with z along the axis of Vzz; Au3's d orbitals hold 9.69 electrons, and dxy + dx²−y² − (dxz + dyz)/2 − dz² is 0.00, with z along the axis of Vzz. These counts move charge from anions to cations, so they compare only between sites with like neighbours, and to about 0.03 electron. A positive imbalance makes Vzz more positive, but uneven p orbitals, which aren't counted, often outweigh it.", "The gradient at Au1, Au2 and Au3 is less sure than the known error says. Those of linear gold(I) were 11 to 38% too small, and those of square-planar gold(III) up to 1.9 mm/s off, most of all where the measured one is near zero.", "At Sn1, Sn2 and Sb, a coarser mesh of k-points may change the gradient by up to a quarter, or by 0.04 × 10²¹ V/m² where it is small.", "Where the asymmetry is near 1, Vzz's sign and axis say little."]}, "run_times": {"this_property": ["r²SCAN single point with electric field gradients (14 atoms, 616 k-points): 50 s on 16 vCPUs (Intel Xeon).", "r²SCAN single point with electric field gradients on a coarser k-mesh as a check (14 atoms, 288 k-points): 2.6 min on 4 vCPUs (Intel Xeon).", "r²SCAN single point (14 atoms, 288 k-points): 53 s on 16 vCPUs (Intel Xeon).", "Together these used 38 vCPU-minutes."]}}